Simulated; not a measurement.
{"formula": "V5Mo4Zn", "space_group": "P4/mmm", "property": "Bader charges", "method": {"name": "r²SCAN, with Bader's analysis of the density", "program": "our DFT code", "known_error": "In our tests on over 100 crystals, our DFT code's and VASP's mean charges of an element differed by 0.01 e in the median, and by about 0.3 e at most, in perchlorates, where our DFT code's match a calculation with all the electrons."}, "notes": ["Sites are numbered by element in the order of the structure's list, and are given only where an element's atoms differ by 0.05 e or more.", "A Bader charge is not an oxidation state: in a salt it's usually smaller, and in an alloy it also counts how the atoms share the space.", "Our own script averages the atoms' charges, and gives any maximum of the density on a bond between two like atoms of a non-metal or metalloid to those atoms.", "Electrons between the atoms, as in an electride, count as an atom's unless the density has a maximum there."], "caution": "The crystal's structure or ground state is in some doubt; see the notes after the results.", "values": {"mean_charges_e": {"V": 0.67, "Mo": -0.66, "Zn": -0.71}, "charges_of_unlike_sites_e": {"V1": 0.64, "V2": 0.66, "V3": 0.7}, "mean_basin_volumes_Å3": {"V": 11.0, "Mo": 17.9, "Zn": 15.5}}, "structure": {"cell": {"a": 3.081, "c": 14.977}, "sites": [["V", "1a", 0, 0, 0], ["V", "2g", 0, 0, 0.203], ["V", "2g", 0, 0, 0.4], ["Mo", "2h", 0.5, 0.5, 0.1014], ["Mo", "2h", 0.5, 0.5, 0.3055], ["Zn", "1d", 0.5, 0.5, 0.5]], "relaxed_in": "r²SCAN", "starting_structure": "a calculated one from the Alexandria database"}, "ground_state": {"method": "r²SCAN", "program": "our DFT code", "energy_above_hull_meV_per_atom": 34, "magnetic_order": "antiferromagnetic"}, "notes_on_the_results": {"notes": ["The remaining notes are on the crystal's structure and ground state.", "DFT often gives a metal weak moments that the real one lacks, so this one's may not be real."]}, "run_times": {"this_property": ["Our DFT code, r²SCAN single point with Bader charges (10 atoms, 676 k-points, spin-polarised): 69 s on 16 vCPUs (AMD EPYC)."]}}